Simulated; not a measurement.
{"formula": "La4Zn3In", "space_group": "R-3m", "property": "relaxed structure and formation energy", "method": {"name": "r²SCAN", "program": "dft", "known_error": "On alloys and other crystals with few anions or none in our tests, it missed measured formation enthalpies by 0.05 eV per atom and volumes by 1.5% on average. Its competing phases and elements may have used one too. Put on one zero, their energies agreed within 0.13 meV per atom in nine of ten, but about one magnetic run in fifty ended in another state."}, "notes": ["A learned potential took the relaxation's first steps, and DFT finished it. No distortion of lower symmetry was looked for, except any that an order of spins or orbitals brings, so the crystal may be unstable against one.", "The hull is built from a list of measured and predicted phases of these elements, in the same method. Most of those were relaxed by a learned potential and then loosely by DFT, which in a few left the potential's cell as it was.", "The states at the Fermi level are averaged over about 0.1 eV.", "A label such as La1 counts that element's sites, in the structure's order.", "The formation energy is relative to double hcp La, hcp Zn and tetragonal In.", "Our list of phases has no other structure of this formula, so none was compared."], "values": {"formation_energy_eV_per_atom": -0.398, "energy_above_hull_meV_per_atom": 21, "cohesive_energy_eV_per_atom": 3.22, "band_gap_eV": 0.0, "states_at_fermi_level_per_eV_per_atom": 1.2, "unenhanced_sommerfeld_coefficient_mJ_per_K2_per_mol_of_atoms": 2.82, "density_g_per_cm3": 6.5, "volume_Å3_per_atom": 27.67, "magnetic_order": "none", "dimensions_of_bonding": 3, "is_polar": false, "nearest_neighbours_Å": {"La–Zn": 3.18, "La–In": 3.34}, "neighbours": {"La1": "5 Zn (1 at 3.18, 3 at 3.23 and 1 at 3.39 Å), 3 In at 3.34 Å and 6 La (3 at 3.82 and 3 at 3.97 Å)", "La2": "7 Zn (1 at 3.22, 3 at 3.24 and 3 at 3.37 Å), 1 In at 3.48 Å and 6 La (3 at 3.64 and 3 at 3.82 Å)", "Zn1": "8 La (2 at 3.18 and 6 at 3.24 Å) [cube]", "Zn2": "8 La at 3.22 to 3.39 Å", "In": "8 La (6 at 3.34 and 2 at 3.48 Å)"}, "shortest_distances_of_other_pairs_Å": {"Zn–In": 3.78, "Zn–Zn": 3.85}, "lowest_mixture_of_other_formulas": [{"formula": "LaZn", "space_group": "Pm-3m", "share_of_atoms": 0.417, "formation_energy_eV_per_atom": -0.329, "structure_is_from": "the Materials Project"}, {"formula": "La5In3", "space_group": "I4/mcm", "share_of_atoms": 0.333, "formation_energy_eV_per_atom": -0.547, "structure_is_by_analogy": true}, {"formula": "LaZn2", "space_group": "Imma", "share_of_atoms": 0.25, "formation_energy_eV_per_atom": -0.4, "structure_is_from": "the Materials Project"}], "energy_above_that_mixture_meV_per_atom": 21}, "structure": {"cell": {"a": 5.375, "c": 26.54}, "sites": [["La", "6c", 0, 0, 0.1199], ["La", "6c", 0, 0, 0.369], ["Zn", "3a", 0, 0, 0], ["Zn", "6c", 0, 0, 0.2478], ["In", "3b", 0, 0, 0.5]], "relaxed_in": "r²SCAN", "before_relaxation": {"source": "a calculated one from the Alexandria database", "space_group": "R-3m", "cell": {"a": 5.384, "c": 26.495}, "sites": [["La", "6c", 0, 0, 0.1205], ["La", "6c", 0, 0, 0.3701], ["Zn", "3a", 0, 0, 0], ["Zn", "6c", 0, 0, 0.2478], ["In", "3b", 0, 0, 0.5]]}}, "notes_on_the_results": {"notes": ["The relaxed crystal is itself among the listed phases, one from Alexandria.", "No lower state came from starting with parallel or opposed spins."]}, "run_times": {"relaxation_and_ground_state": ["The learned potential PET-MAD, first guess at the structure, which DFT may not use (8 atoms): 10 s on 4 vCPUs (Intel Xeon).", "r²SCAN single point, 11 runs (8 atoms): from 10 s (256 k-points, light settings) to 38 s (242 k-points, spin-polarised, light settings) on 4 vCPUs (AMD EPYC), summing to 4.3 min.", "r²SCAN single point, 6 runs (16 atoms, spin-polarised, light settings): from 9 s (121 k-points) to 26 s (128 k-points) on 16 vCPUs (AMD EPYC), summing to 92 s.", "r²SCAN relaxation (8 atoms, 196 k-points, 5 steps): 8 s on 16 vCPUs (AMD EPYC).", "r²SCAN single point with band energies (8 atoms, 242 k-points, bands at 98 k-points): 11 s on 16 vCPUs (AMD EPYC).", "Together these used 48 vCPU-minutes."]}}